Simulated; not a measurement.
{"formula": "Pr(NH2SO3)3·2H2O", "space_group": "P-1", "property": "band gap", "method": {"name": "HSE06, without phonons or spin–orbit coupling", "program": "our DFT code"}, "notes": ["HSE06's band edges were sought on its k-mesh, at points where the ground state's bands lie at or near their edges, and where its own levels pointed to a narrower gap. So a place that symmetry doesn't fix is usually taken from those bands, and is only rough.", "Real 4f levels can lie within the gap, and absorb light below it.", "Coordinates of k are in the reciprocal axes of the conventional cell.", "The remaining notes are on the crystal's structure and ground state.", "Pr is calculated as trivalent, with its 4f electrons held in the core, so their moment and levels are left out. Its PAW file is pslibrary's, regenerated with an added f projector that was set by agreement with VASP.", "Pr's filled 4f level can really lie above the anions' bands, and narrow the gap greatly. Pr₂O₃'s measured optical gap is 3.9 eV (quoted by Boust et al., arXiv:2110.00400), while in our test HSE06 gave 5.3 with Pr's 4f shell frozen."], "structure": {"cell": {"a": 7.795, "b": 8.986, "c": 9.219, "alpha": 118.18, "beta": 94.38, "gamma": 92.04}, "sites": [["Pr", "2i", 0.2227, 0.3758, 0.2147], ["N", "2i", 0.2187, 0.9106, 0.2522], ["N", "2i", 0.2356, 0.3257, 0.6946], ["N", "2i", 0.3212, 0.8671, 0.7348], ["H", "2i", 0.1244, 0.9748, 0.3233], ["H", "2i", 0.1361, 0.2376, 0.624], ["H", "2i", 0.1933, 0.444, 0.7527], ["H", "2i", 0.2841, 0.0164, 0.1345], ["H", "2i", 0.3077, 0.0174, 0.9634], ["H", "2i", 0.3182, 0.8974, 0.3232], ["H", "2i", 0.3337, 0.3208, 0.8769], ["H", "2i", 0.3868, 0.7841, 0.7596], ["H", "2i", 0.394, 0.903, 0.6674], ["H", "2i", 0.4882, 0.6554, 0.0129], ["S", "2i", 0.1368, 0.7237, 0.1052], ["S", "2i", 0.1362, 0.7699, 0.6222], ["S", "2i", 0.3945, 0.3221, 0.585], ["O", "2i", 0.0302, 0.2416, 0.9502], ["O", "2i", 0.0362, 0.747, 0.7393], ["O", "2i", 0.0668, 0.8839, 0.5663], ["O", "2i", 0.1159, 0.6085, 0.1761], ["O", "2i", 0.1692, 0.6051, 0.4868], ["O", "2i", 0.2584, 0.6675, 0.9814], ["O", "2i", 0.3142, 0.0879, 0.084], ["O", "2i", 0.3223, 0.2853, 0.4193], ["O", "2i", 0.3865, 0.3388, 0.9851], ["O", "2i", 0.4809, 0.4936, 0.6794], ["O", "2i", 0.4999, 0.1897, 0.5783]], "relaxed_in": "r²SCAN+rVV10", "starting_structure": "a calculated one from the Open Quantum Materials Database"}, "values": {"band_gap_eV": 7.43, "gap_type": "indirect", "valence_top_at": "zone-boundary point k = (0, 0.5, 0)", "conduction_bottom_at": "Γ", "least_direct_gap_eV": 7.46, "least_direct_gap_at": "near k = (0.04, −0.57, 0.24)"}, "ground_state": {"method": "r²SCAN+rVV10", "program": "our DFT code", "energy_above_hull_meV_per_atom": 81, "band_gap_eV": 6.16, "magnetic_order_without_4f_moments": "none"}, "notes_on_the_results": {"on_the_method": {"known_error": "In our tests on 19 crystals other than halides to which it gave over 6 eV, HSE06 missed the measured gap, mostly an edge of absorption, by 0.65 eV on average, and was usually too narrow."}}, "run_times": {"this_property": ["Our DFT code, HSE06 single point with band energies (56 atoms, 12 k-points, bands at 8 k-points): 8.8 min on 16 vCPUs (AMD EPYC)."]}}